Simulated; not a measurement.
{"formula": "BaCuSeF", "space_group": "P4/nmm", "property": "point defect", "of": {"defect": "Br on Se's site"}, "method": {"name": "r²SCAN supercell at one k-point, searched from several starting structures in PBEsol, relaxed in VASP, given its energies by single points in our DFT code, corrected for its size, and set against HSE06's band edges", "program": "VASP 6.6.1 for the supercells' structures, with our DFT code for their energies, our DFT code for the band edges and the permittivity, and pydefect 0.10.1 for the correction", "known_error": "Twenty donors' levels were 0.15 eV from measured ones on average, but the seven deeper than 0.1 eV were 0.4 off and the worst 1.4; formation energies were 0.5 eV off for Schottky and Frenkel pairs, nearly all in halides, and a like calculation of neutral oxygen vacancies was 0.8 eV off. All those tests but the oxygen vacancies' had VASP's energies for the supercells, and not our DFT code's. The cells weren't relaxed again in our DFT code, which would usually change the energies only slightly. A capture's relaxation and emission peak are more sensitive to that."}, "notes": ["Charges from +1 to −1 were calculated, in a supercell of 64 atoms whose images lie 11.9 Å apart. There, at one mean-value k-point, away from Γ, VASP relaxed nine defect structures with PBEsol, and then, with r²SCAN, the best at each charge that the defect held. A relaxation stops, often at its first step in the second functional, once it is predicted to gain under 4 meV more in the first or 8 meV in the second, and that gain is counted. One that runs out of steps may have up to 50 meV left. The size correction (after Kumagai and Oba) uses a static permittivity of 12.3 to 13.3 by axis.", "Br₂ and F₂ are taken as no richer than at 1000 K and 1 bar, and all else is at 0 K.", "The remaining notes are on the crystal's structure and ground state.", "r²SCAN puts Cu's and Ag's filled d levels too high, so such a compound's gap is typically 0.6 to 1.1 eV too narrow, and can close."], "caution": "Some of these results are doubtful; see the notes after them.", "values": {"host_band_gap_eV": 2.55, "stable_charges": [1, -1], "transition_levels": [{"charges": "+1/-1", "above_valence_band_eV": 1.99, "below_conduction_band_eV": 0.56}], "formation_energy_with_fermi_level_at_valence_band_top_eV": {"+1": 0.45, "0": 2.87, "-1": 4.42}, "formation_energy_with_fermi_level_in_mid_gap_eV": 1.72, "growth_for_these_energies": {"favours_the_defect": "most", "chemical_potentials_from_elements_at_0_K_eV": {"Br": -1.79, "Se": -0.48}, "in_equilibrium_with": ["elemental Cu", "solid BaBrF from the Materials Project"]}, "capture_of_a_carrier": {"charge_before": -1, "captures": "hole", "zero_phonon_line_eV": 1.56, "relaxation_energy_eV": 0.56, "mean_phonon_energy_meV": 17, "huang_rhys_factor": null, "classical_barrier_to_nonradiative_capture_eV": null, "emission_peak_if_radiative_eV": 1.0, "emission_width_at_300_K_eV": 0.41}}, "structure": {"origin_choice": 2, "cell": {"a": 4.221, "c": 9.17}, "sites": [["Ba", "2c", 0.25, 0.25, 0.3288], ["Cu", "2a", 0.75, 0.25, 0], ["Se", "2c", 0.25, 0.25, 0.8483], ["F", "2b", 0.75, 0.25, 0.5]], "relaxed_in": "r²SCAN", "starting_structure": "a calculated one from the Materials Project"}, "ground_state": {"method": "r²SCAN", "program": "our DFT code", "energy_above_hull_meV_per_atom": 0, "magnetic_order": "none"}, "notes_on_the_results": {"notes": ["Aligned by the mean electrostatic potential, HSE06's valence-band top lies 0.64 eV below r²SCAN's, and its conduction-band bottom 0.16 eV above r²SCAN's, whose gap is 1.75 eV with the supercell's settings. Unless it is said below, a deep level stays put while those edges move, so its depth changes by that edge's shift.", "The formation energies and levels are from single points in our DFT code with r²SCAN, at the same k-point, on the structures that VASP relaxed: the perfect cell's and the defect's at charges of +1, 0 and −1. The elements' energies are our DFT code's too, as the chemical potentials are. The structures, the spins, the orbitals that decide which states count and the relaxation that follows a capture are VASP's. So are r²SCAN's own gap and band edges above.", "The level (+1/−1) takes more than one electron at once (negative U), and there the charge 0 lies 0.43 eV higher.", "At a charge of +1, it has 4 Cu at 3.08 to 3.13 Å, 4 Ba at 3.38 Å and 4 F at 3.71 Å, where Se had 4 Cu at 2.53 Å, 4 Ba at 3.40 Å and 4 F at 3.83 Å. At a charge of −1, it has 4 F at 3.05 to 3.08 Å, 5 Ba at 3.09 to 3.47 Å and 4 Cu at 3.11 to 3.36 Å, where Se had 4 Cu at 2.53 Å and 4 Ba at 3.40 Å, and lies 1.2 Å off the site, and 2 Cu atoms have moved 0.9 to 1.0 Å off their sites.", "At a charge of −1 the defect can capture a hole from the valence-band top, which frees 1.56 eV. The atoms then move, by 4.8 amu^½ Å in mass-weighted distance, and give 0.56 eV to phonons, so the emission peaks at 1.00 eV. Of that relaxation, 0.17 eV is the correction for the cell's size, mostly for the ions' polarisation beyond it. The motion and its forces are only those within the cell. By the forces that set off that motion, the phonons' mean energy is 17 meV. That makes the band 0.23 eV wide at half its height in the cold, and 0.41 eV at 300 K. The classical barrier to capture and the Huang–Rhys factor are too sensitive to the small forces that were left on the initial structure to be given. Any error in HSE06's gap passes into these energies. This capture is at the level (0/−1), 1.56 eV above the valence-band top and 0.99 eV below the conduction-band bottom. That isn't among the levels above, since the state at a charge of 0 misses being stable by 0.43 eV where it comes nearest. In that state, with one unpaired electron, it has 4 Cu at 2.78 to 3.23 Å, 4 Ba at 3.20 Å and 4 F at 3.25 to 3.29 Å, where Se had 4 Cu at 2.53 Å and 4 Ba at 3.40 Å, and lies 0.8 Å off the site, and 2 Cu atoms have moved 0.9 to 1.0 Å off their sites. Stiff modes rule the phonons' mean energy, so a Huang–Rhys factor made from it would be a lower bound. In our tests in GaN, this method's emission peaks were 0.15 to 0.9 eV too low.", "Only the nearest neighbours are listed, so longer bonds may be left out. HSE06 often makes so wide a gap too narrow, by a few tenths of an eV or, in the widest, by over 2 eV, so levels may lie further from one edge or both than is given, and one just inside the true gap may be missed. The edges' error also passes into the formation energies of charged states, and of those with a shallow or localised carrier."]}, "run_times": {"this_property": ["Our DFT code, r²SCAN single point, 5 runs: from 8 s (8 atoms, 64 k-points) to 99 s (64 atoms, 1 k-point, spin-polarised) on 4 vCPUs, summing to 4.0 min.", "Our DFT code, HSE06 single point (8 atoms, 64 k-points): 27 s on 16 vCPUs (AMD EPYC).", "Our DFT code, r²SCAN single point with band energies (8 atoms, 128 k-points, bands at 4 k-points): 11 s on 4 vCPUs (AMD EPYC).", "Our DFT code, r²SCAN DFPT Γ-point phonons, permittivity and Born charges with their ground state (8 atoms, 100 k-points, further k-points of its own for the field's response): 45 s on 16 vCPUs (AMD EPYC).", "pydefect, finite-size charge corrections, 9 runs: 2 to 4 s each on 4 vCPUs, summing to 23 s.", "Its runs, timed or not, include those on the perfect crystal, and any on an element, but not those behind its hull of competing phases."]}}